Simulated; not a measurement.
{"formula": "SrGeTeO6", "space_group": "P312", "property": "point defect", "of": {"defect": "La on Sr's site"}, "method": {"name": "r²SCAN supercell at one k-point, searched from several starting structures in PBEsol, corrected for its size, and set against HSE06's band edges", "program": "VASP 6.6.1, with our DFT code for the band edges and the permittivity, and pydefect 0.10.1 for the correction", "known_error": "Twenty donors' levels were 0.15 eV from measured ones on average, but the seven deeper than 0.1 eV were 0.4 off and the worst 1.4; formation energies were 0.5 eV off for Schottky and Frenkel pairs, nearly all in halides, and a like calculation of neutral oxygen vacancies was 0.8 eV off."}, "notes": ["Charges from +1 to −1 were calculated, in a supercell of 72 atoms whose images lie 10.2 Å apart. There, at one mean-value k-point, away from Γ, VASP relaxed ten defect structures with PBEsol, and then, with r²SCAN, the best at each charge that the defect held. A relaxation stops, often at its first step in the second functional, once it is predicted to gain under 4 meV more in the first or 8 meV in the second, and that gain is counted. One that runs out of steps may have up to 50 meV left. The size correction (after Kumagai and Oba) uses a static permittivity of 6.9 to 10.1 by axis.", "Where La has a partly filled d or f shell, its levels are less sure, since r²SCAN misplaces such a shell.", "The remaining notes are on the crystal's structure and ground state.", "The gap in r²SCAN is typically 20 to 30% too narrow, by our tests."], "caution": "Some of these results are doubtful; see the notes after them.", "structure": {"cell": {"a": 5.079, "c": 5.442}, "sites": [["Sr", "1a", 0, 0, 0], ["Ge", "1d", "1/3", "2/3", 0.5], ["Te", "1f", "2/3", "1/3", 0.5], ["O", "6l", 0.004, 0.3823, 0.6977]], "relaxed_in": "r²SCAN", "starting_structure": "a measured one from the Crystallography Open Database"}, "values": {"host_band_gap_eV": 5.13, "stable_charges": [1, 0], "further_charges_may_be_stable": true, "transition_levels": [{"charges": "+1/0", "above_valence_band_eV": null, "below_conduction_band_eV": null}], "formation_energy_with_fermi_level_at_valence_band_top_eV": {"+1": -3.3, "0": null, "-1": 6.13}, "formation_energy_with_fermi_level_in_mid_gap_eV": -0.74, "growth_for_these_energies": {"favours_the_defect": "most", "chemical_potentials_from_elements_at_0_K_eV": {"La": -8.46, "Sr": -6.74}, "in_equilibrium_with": ["O₂ gas at 1000 K and 1 bar", "solid GeO₂ from the Materials Project", "solid La₂TeO₆ from the Materials Project", "solid La₂Te₄O₁₁ from the Materials Project"]}, "unpaired_electrons": {"+1": 0, "0": 1}}, "ground_state": {"method": "r²SCAN", "program": "our DFT code", "energy_above_hull_meV_per_atom": 0, "magnetic_order": "none"}, "notes_on_the_results": {"notes": ["Aligned by the mean electrostatic potential, HSE06's valence-band top lies 0.84 eV below r²SCAN's, and its conduction-band bottom 0.33 eV above r²SCAN's, whose gap is 3.96 eV with the supercell's settings. These values leave out spin–orbit coupling, which hardly changes the ground state's gap. Unless it is said below, a deep level stays put while those edges move, so its depth changes by that edge's shift.", "It isn't known whether the defect can turn negative.", "At a charge of +1, it has 6 O at 2.49 Å, where Sr had 6 O at 2.54 Å. At a charge of 0 the defect has the localised electron. 27% of its orbital is on one Te, with 65% in all on six O nearby. The Te's 6 bonds to O, of 1.92 to 1.95 Å, lengthen by between 0.07 and 0.17 Å.", "At a charge of −1 it or the atoms near it can rearrange, but the best such structure that was found misses being stable by 0.03 eV where it comes nearest: it has 6 O at 2.16 to 2.59 Å, where Sr had 6 O at 2.54 Å.", "The following capture's numbers are only for information, and aren't settled, since the energy of one of its two charges isn't. At a charge of 0 the defect can capture a hole from the valence-band top, which frees 4.27 eV. The atoms then move, by 1.9 amu^½ Å in mass-weighted distance, and give 1.41 eV to phonons, so the emission peaks at 2.86 eV. Of that relaxation, 0.31 eV is the correction for the cell's size, mostly for the ions' polarisation beyond it. The motion and its forces are only those within the cell. By the forces that set off that motion, the phonons' mean energy is 69 meV, and so the Huang–Rhys factor is 20. That makes the band 0.74 eV wide at half its height in the cold, and 0.79 eV at 300 K. The two states' parabolas cross 1.4 eV up, which is the classical barrier to capture without light. Any error in HSE06's gap passes into these energies.", "At a charge of 0 the electron is loosely trapped. In our tests such ones came out up to 1.1 eV deeper than in HSE06, so that charge's energy and levels aren't settled.", "These numbers aren't settled, and are only for information. With the Fermi level at the valence-band top, the formation energy came out at 0.97 eV at a charge of 0. A localised carrier's energy is from an orbital of the distorted cell without it, and moves with its band edge from r²SCAN to HSE06. Counted from the valence-band top, the runs put the level (+1/0) at 4.27 eV.", "O₂ is taken as no richer than at 1000 K and 1 bar, and all else is at 0 K. With the Fermi level less than 3.30 eV above the valence-band top its energy is below zero, so it would form until it had pushed the Fermi level back.", "Only the nearest neighbours are listed, so longer bonds may be left out. HSE06 often makes so wide a gap too narrow, by a few tenths of an eV or, in the widest, by over 2 eV, so levels may lie further from one edge or both than is given, and one just inside the true gap may be missed. The edges' error also passes into the formation energies of charged states, and of those with a shallow or localised carrier."]}, "run_times": {"this_property": ["Our DFT code, r²SCAN single point (9 atoms, 81 k-points): 11 s on 4 vCPUs (AMD EPYC).", "Our DFT code, HSE06 single point with band energies (9 atoms, 4×4×4 k-mesh, bands at 1 k-point): 19 s on 16 vCPUs (AMD EPYC).", "Our DFT code, r²SCAN single point with band energies (9 atoms, 6×6×6 k-mesh, bands at 4 k-points): 11 s on 4 vCPUs (AMD EPYC).", "Our DFT code, r²SCAN DFPT Γ-point phonons, permittivity and Born charges with their ground state (9 atoms, 81 k-points, further k-points of its own for the field's response): 14 s on 16 vCPUs (AMD EPYC).", "pydefect, finite-size charge corrections, 13 runs: 2 to 3 s each on 4 vCPUs (AMD EPYC), summing to 29 s.", "Its runs, timed or not, include those on the perfect crystal, and any on an element, but not those behind its hull of competing phases."]}}